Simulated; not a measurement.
{"formula": "Ca4Pd2N", "space_group": "I4/mmm", "property": "orbital make-up of the electronic states", "method": {"name": "r²SCAN, with Löwdin's projections of the states", "program": "our DFT code", "known_error": "In our tests on 61 crystals, our DFT code and VASP agreed within 0.05 eV on a centre and 1 point on a share nine times in ten, but another choice of orbitals often changes a share by 10 to 60% of itself, and typically moves a centre by 0.1 eV, or by 0.3 for an early metal's d and 0.7 for a metal's p."}, "notes": ["Our DFT code projects the states on free atoms' orbitals, made orthogonal by Löwdin's method, and our own script averages over energy, so counts and shares are approximate.", "A shell's centre is the mean energy of the middle 80% of its filled states, over all its element's atoms, and its marks are the means around their 10% and 90% points. Its count includes its share of the bonds, so a formally empty shell has one too.", "What a shell has below the lowest energy that is counted, as in the 2s bands of N, O and F, is left out, so its count can be short.", "Energies are from the Fermi level, and states are counted down to −12 eV. A shell may have gaps between its marks, so its centre is a mean and needn't be a level. Weight in a distant band can pull a mark far out, and the centre too.", "Densities of states are of both spins, and are converged to about 5%, except beside narrow peaks and in dips. Those at the Fermi level are averaged over about 0.1 eV, so beside a steep edge they take in its tail.", "The empty d shell of Ca is projected on for the shares, and not for the counts.", "The d shell of Ca is wide enough to take in part of the neighbours' states, so its weight at the Fermi level can be too high."], "caution": "Some of these results are doubtful; see the notes after them.", "values": {"filled_shells": {"Pd 4d": {"electrons_per_atom": 9.8, "centre_eV": -2.59, "lower_mark_eV": -3.0, "upper_mark_eV": -2.2}, "N 2p": {"electrons_per_atom": 4.9, "centre_eV": -2.11, "lower_mark_eV": -3.3, "upper_mark_eV": -1.3}}, "states_at_the_fermi_level_per_eV_per_atom": 0.48, "mean_states_per_eV_per_atom_in_ranges_from_the_fermi_level": {"−1.5 to 0 eV": 0.23, "−0.3 to 0 eV": 0.31, "0 to 0.3 eV": 0.69, "0 to 1.5 eV": 0.53}, "shares_at_the_fermi_level_percent": {"Ca 3d": 44, "N 2p": 6, "Pd 4d": 4, "the rest": 46}, "states_at_the_fermi_level_per_eV_per_atom_of_its_element": {"Ca 3d": 0.36, "Pd 4d": 0.071, "N 2p": 0.21}}, "structure": {"cell": {"a": 4.715, "c": 14.677}, "sites": [["Ca", "4c", 0, 0.5, 0], ["Ca", "4e", 0, 0, 0.1661], ["Pd", "4e", 0, 0, 0.3631], ["N", "2a", 0, 0, 0]], "relaxed_in": "r²SCAN", "starting_structure": "a calculated one from the Alexandria database"}, "ground_state": {"method": "r²SCAN", "program": "our DFT code", "energy_above_hull_meV_per_atom": 108, "magnetic_order": "none"}, "notes_on_the_results": {"notes": ["Within 1.5 eV of the Fermi level the density of states, per eV and atom and averaged over about 0.1 eV, is highest (1.47) at the upper end of that range. Unaveraged, it is under 0.002, as in a gap or a very light band, from about −1.13 to −0.93 eV.", "The rest of the states lies in shells that aren't named, such as most elements' outer s, or in no orbital, as between the atoms. At the Fermi level it is so large that the named shells are a poor description. Most metals' empty p shells aren't projected on, so their neighbours' counts and shares take in part of that weight."]}, "run_times": {"this_property": ["Our DFT code, r²SCAN single point with density of states, 2 runs (7 atoms, 8×8×8 k-mesh, 15×15×15 k-mesh for the density of states): 15 to 22 s each on 16 vCPUs.", "Of these, the runs added for the analysis of the shells (methods run: r²SCAN) used 4.0 vCPU-minutes.", "Of these, the runs added for the analysis of the Fermi level (methods run: r²SCAN) used 5.9 vCPU-minutes.", "A calculation may also rest on runs that weren't added for it."]}}